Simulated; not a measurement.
{"formula": "CeRu4P12", "space_group": "Im-3", "property": "relaxed structure and ground state", "method": {"name": "SCAN", "program": "VASP 6.6.1", "in_general": "The crystal is relaxed with density functional theory in VASP, a plane-wave PAW code, using SCAN, a meta-GGA functional, with spin. DFT starts from a learned potential's guess (PET-MAD or PET-OMat) where that lies near the starting structure, and from the starting structure too where the guess goes far. A few collinear magnetic orders are tried wherever a moment survives, and the relaxation keeps the starting symmetry unless such an order lowers it. All this is at 0 K, for perfectly ordered crystals, without zero-point energy, spin–orbit coupling, a Hubbard U or long-range dispersion forces. VASP gives the energies, forces and stresses, and our own optimiser moves the atoms and the cell, with the stress corrected for the finite cutoff."}, "notes": ["Ce's 4f electrons are in the valence. Functionals often place such levels poorly, and we haven't tested SCAN on them."], "caution": "Some of these results are doubtful; see the notes after them.", "values": {"volume_Å3_per_atom": 15.24, "density_g_per_cm3": 5.87, "formation_energy_eV_per_atom": -0.764, "band_gap_eV": 0.46, "least_direct_gap_eV": 0.46, "magnetic_order": "antiferromagnetic", "net_spin_moment_μB_per_formula_unit": 0.0, "largest_atomic_spin_moment_μB": 0.65}, "structure": {"cell": {"a": 8.032}, "sites": [["Ce", "2a", 0, 0, 0], ["Ru", "8c", 0.25, 0.25, 0.25], ["P", "24g", 0, 0.1436, 0.3571]], "relaxed_in": "SCAN", "starting_structure": "a calculated one from the Materials Project", "before_relaxation": {"space_group": "Im-3", "cell": {"a": 8.055}, "sites": [["Ce", "2a", 0, 0, 0], ["Ru", "8c", 0.25, 0.25, 0.25], ["P", "24g", 0, 0.1433, 0.3565]]}}, "notes_on_the_results": {"notes": ["Relaxed CeRu₄P₁₂: space group Im-3, 17 atoms in the primitive cell, 15.24 Å³ per atom, 5.87 g/cm³", "Neighbours: Ce has 12 P at 3.09 Å and 8 Ru at 3.48 Å. Ru has 6 P at 2.35 Å and 2 Ce at 3.48 Å [RuP₆ octahedron, angles 82 to 98°]. P has 2 P at 2.30 and 2.31 Å, 2 Ru at 2.35 Å and 1 Ce at 3.09 Å.", "Formation energy: −0.764 eV per atom, from fcc Ce (space group Fm-3m), hcp Ru (space group P6_3/mmc) and black P (space group Cmce; measured enthalpies usually start from red P or else from white P, which lies higher).", "Magnetism: undecided, since the states that were compared may fill their orbitals differently. The results here are for the one that ends lowest, which is antiferromagnetic, with no net moment. Spins are opposed in all of the Ce–Ce pairs at 6.96 Å and in none at 8.03 Å. The spins form alternating (100) layers, 4.0 Å apart. The moments within atomic spheres, whose radii are about 0.4 of each atom's shortest bond and so grow with it, are Ce ±0.65 μB. With these spins parallel, the net moment is 0.17 μB per formula unit, which counts the spin outside the spheres too.", "This is the lowest state found from four collinear starts. On the structure relaxed from parallel spins, rougher runs with fewer k-points give the states these energies in meV per Ce, by the share of Ce–Ce pairs that are opposed: this order (all at 6.96 Å), −17.6; half at 6.96 Å, −14.8; parallel, 0; no moments, +10.9. With each relaxed and with the full k-points, this state lies 39 meV per Ce below parallel spins. In the list, the state at 0 is a metal.", "In our runs on such 4f spins, the parallel order and the best opposed one mostly lie within a few meV, so a difference this large probably comes from another filling of the 4f orbitals. It isn't counted as a coupling of the spins, and the order is in doubt.", "Band gap (SCAN): 0.46 eV, direct. That is in the zone of the magnetic cell, which is twice as large as the crystal's primitive cell and folds its bands."], "on_the_method": {"caveats": ["In our runs on such 4f spins, the parallel order and the best opposed one mostly lie within a few meV, so a difference this large probably comes from another filling of the 4f orbitals. It isn't counted as a coupling of the spins, and the order is in doubt."]}}, "run_times": {"this_calculation": ["VASP, SCAN single point, 9 runs (light settings): from 5.8 min (17 atoms, 5×5×5 k-mesh) to 28 min (34 atoms, 54 k-points, spin-polarised) on 4 vCPUs, summing to 2.3 h.", "VASP, SCAN single point, 3 runs (spin-polarised): from 6.5 min (17 atoms, 6×6×6 k-mesh) to 36 min (34 atoms, 64 k-points, light settings) on 16 vCPUs, summing to 55 min.", "The learned potential PET-OMat, finite-difference Hessian to precondition DFT's relaxation, 3 runs: from 8 s (17 atoms) to 9 s (34 atoms) on 4 vCPUs (Intel Xeon), summing to 26 s.", "VASP, SCAN relaxation, 3 runs (spin-polarised): from 10 min to 22 min (both of those: 17 atoms, 5×5×5 k-mesh, 4 steps) on 16 vCPUs, summing to 44 min.", "VASP, SCAN single point with band energies (34 atoms, 108 k-points, bands at 34 k-points, spin-polarised): 53 min on 16 vCPUs (AMD EPYC).", "Together these used 50 vCPU-hours."]}}